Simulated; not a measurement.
{"material": "V(110) on HfC(110) (rock salt structure)", "family": "metal films on conducting carbides and nitrides", "design": {"metal": "V(110)", "substrate": "HfC(110)"}, "interface": "V(110) on HfC(110) (rock salt structure)", "metal_structure": "bcc", "model": "A clean film on a clean face, at 0 K. It is strained to a common cell with at least six of its atoms to a layer, and never to a smaller one or a multiple of that, even where the two lattices match, so it usually meets the face at many different sites. The work of adhesion is the work to part them, or twice the metal's surface energy if that is less. The contact angle follows from it by the Young–Dupré equation.", "method": "r²SCAN+rVV10 with PAW, in the DFT code. The learned potential PET-MAD searched for the face's reconstruction and the film's placing, and DFT relaxed the lowest that it found, with the ceramic's lower half held and the film's outer layers rigid. There is no dipole correction. The film was laid on two reconstructions. The first is from a search of the face's smallest cell, and the second is the lowest that fits this cell from further searches, of larger cells too. The work is counted from the more stable interface, which is the first, to the lower of the two bare slabs and of the two free films. The structures, the distances and the work before the sides relax are that interface's. The ceramic's surface energy is that of the lowest reconstruction that PET-MAD found in short searches of the face's smallest cell and of larger ones, by r²SCAN+rVV10, with its own PAW datasets and a smooth cutoff centred on 390 eV. It was relaxed on the slab's top, and the underside's share was taken off, so that the value is for a slab with it on both faces. A longer search might lower it. Each material's crystal, the ceramic's surface energy and the metal's were calculated once beforehand, and aren't among this design's timed runs. The crystals are from the DFT code, and a surface energy whose method isn't given above is from the DFT code.", "check_against_measurements": {"summary": "The work of adhesion was compared with published wetting, mostly read at second hand (Samsonov 1980, Xiao 1996, Nicholas 1998, Frage 2002, and others). Nearly all is of liquid drops, whose works were divided by 0.78, the median ratio of the liquids' measured tensions to the calculated surface energies. Only six pairs on these crystals were scored, too few for a verdict. Changes between Ag, Cu, Co and Ni on TiN were 0.89 J/m² off, against 1.68 for predicting none. The one change of substrate was 2.7 J/m² off, against a single doubtful angle for Co on ZrN, so the least change is supported only for a change of metal. On TiN and TiC, Ag, Cu, Co and Sn came out 0.5 to 1.2 J/m² too high. Pairs that reacted in the laboratory or were disputed were left out, though some are allowed here, such as Co on TiC. The angle was not scored, and the height is unchecked. Those six are all on the rock salt structure. Two that were found later, Cu on Mo₂C and Ag on Ti₂SnC, were missed by 0.1 and 0.2 J/m². The second was calculated to wet fully, so its value is just twice silver's surface energy. The other structures are unchecked, as are films of Sb, Bi and compounds.", "properties": {"work of adhesion": {"bar": "missed, with an error in a change of 1.30 J/m² where at most 0.45 was allowed, on 4 independent changes where 8 were needed", "least_change_taken_as_resolved": "1.5 J/m²"}}}, "warnings": ["The pair was screened for reactions by a potential with no spin, which can miss this metal's."], "caution": "Some of these results are doubtful; see the notes after them.", "work_of_adhesion_J_per_m2": 5.04, "work_to_part_J_per_m2": 5.04, "work_to_part_before_sides_relax_J_per_m2": 6.44, "work_to_part_by_PET_MAD_J_per_m2": null, "given_back_as_sides_relax_J_per_m2": null, "contact_angle_degrees": 44, "metal_surface_energy_J_per_m2": 2.92, "ceramic_surface_energy_mean_of_both_faces_J_per_m2": 3.9, "first_layer_above_highest_ceramic_atom_angstrom": 1.48, "first_layer_to_nearest_ceramic_atom": {"V–C": {"least_angstrom": 1.95, "mean_angstrom": 2.44, "film_atoms": 15, "film_atoms_near_the_least": 10, "near_means_within_angstrom": 0.35}, "V–Hf": {"least_angstrom": 2.62, "mean_angstrom": 2.81, "film_atoms": 15, "film_atoms_near_the_least": 12, "near_means_within_angstrom": 0.35}}, "in_the_top_angstrom_of_a_cell_of_the_bare_face": "1 C and 1 Hf, for the reconstruction under the film", "area_angstrom2": 91.0, "film_principal_strains": [0.0104, -0.0415], "angle_as_laid_between_film_shortest_in_plane_bond_and_face_shortest_repeat_degrees": 21.1, "k_mesh": [4, 2, 1], "structure_relaxed_by_PET_MAD": {"cell_angstrom": [[-6.548, 0.0, 0.0], [-3.274, -13.891, 0.0], [0.0, 0.0, 26.062]], "elements": ["C", "C", "C", "C", "C", "C", "Hf", "Hf", "Hf", "Hf", "Hf", "Hf", "C", "C", "C", "C", "C", "C", "Hf", "Hf", "Hf", "Hf", "Hf", "Hf", "C", "C", "C", "C", "C", "C", "Hf", "Hf", "Hf", "Hf", "Hf", "Hf", "C", "C", "C", "C", "C", "C", "Hf", "Hf", "Hf", "Hf", "Hf", "Hf", "C", "C", "C", "C", "C", "C", "Hf", "Hf", "Hf", "Hf", "Hf", "Hf", "V", "V", "V", "V", "V", "V", "V", "V", "V", "V", "V", "V", "V", "V", "V", "V", "V", "V", "V", "V", "V", "V", "V", "V", "V", "V", "V", "V", "V", "V", "V", "V", "V", "V", "V", "V", "V", "V", "V", "V", "V", "V", "V", "V", "V", "V", "V", "V", "V", "V", "V", "V", "V", "V", "V", "V", "V", "V", "V", "V"], "positions_angstrom": [[-6.548, -6.946, 5.5], [-6.548, -2.316, 5.5], [-3.274, -6.946, 5.5], [-3.274, -2.316, 5.5], [-6.548, -11.576, 5.5], [-3.274, -11.576, 5.5], [-6.548, -9.26, 5.58], [-6.548, -4.629, 5.58], [-3.274, -9.26, 5.58], [-3.274, -4.629, 5.58], [-6.548, -13.89, 5.58], [-3.274, -13.89, 5.58], [-4.912, -9.26, 7.022], [-4.912, -4.63, 7.022], [-8.186, -9.26, 7.022], [-1.638, -4.63, 7.022], [-4.912, -13.89, 7.022], [-8.186, -13.89, 7.022], [-4.911, -6.945, 7.056], [-4.911, -2.314, 7.056], [-8.185, -6.945, 7.056], [-1.637, -2.314, 7.056], [-4.911, -11.575, 7.056], [-8.185, -11.575, 7.056], [-6.548, -6.945, 8.716], [-6.548, -2.315, 8.716], [-3.274, -6.945, 8.716], [-3.274, -2.315, 8.716], [-6.548, -11.576, 8.716], [-3.274, -11.576, 8.716], [-6.548, -9.26, 8.716], [-6.548, -4.63, 8.716], [-3.274, -9.26, 8.716], [-3.274, -4.63, 8.716], [-3.274, 0.0, 8.716], [0.0, 0.0, 8.716], [-4.876, -9.251, 10.366], [-4.902, -4.643, 10.347], [-8.152, -9.271, 10.342], [-1.641, -4.615, 10.335], [-4.956, -13.895, 10.346], [-8.217, -13.891, 10.347], [-4.836, -6.942, 10.388], [-4.88, -2.325, 10.315], [-1.662, -6.934, 10.278], [-1.711, -2.307, 10.349], [-4.913, -11.579, 10.368], [-8.163, -11.581, 10.311], [-6.286, -6.877, 12.516], [-6.67, -2.322, 12.568], [-3.093, -6.98, 12.002], [-3.367, -2.312, 12.012], [-6.551, -11.53, 12.08], [-3.501, -11.642, 12.242], [-6.514, -9.239, 11.832], [-6.557, -4.618, 11.803], [-3.204, -9.288, 11.845], [-3.265, -4.65, 11.878], [-6.623, -13.853, 11.866], [-3.326, -13.903, 11.82], [-3.969, -7.304, 13.804], [-6.189, -8.264, 14.262], [-4.452, -10.219, 14.127], [-8.553, -9.185, 14.402], [-6.791, -11.157, 13.962], [-4.898, -12.876, 14.0], [-9.097, -11.957, 13.93], [-7.34, -14.025, 14.502], [-5.379, -15.844, 13.555], [-9.73, -14.825, 14.282], [-8.043, -16.566, 13.543], [-6.225, -18.536, 14.513], [-10.404, -17.577, 14.221], [-8.824, -19.419, 14.16], [-8.124, -6.694, 13.434], [-3.52, -5.989, 16.303], [-5.845, -6.9, 16.274], [-4.111, -8.736, 16.264], [-8.251, -7.752, 16.236], [-6.499, -9.697, 16.317], [-4.707, -11.541, 16.2], [-8.896, -10.607, 16.298], [-7.086, -12.462, 16.283], [-5.304, -14.323, 16.243], [-9.491, -13.348, 16.308], [-7.825, -15.267, 16.355], [-6.017, -16.995, 16.182], [-10.188, -16.183, 16.271], [-8.408, -17.975, 16.259], [-10.841, -18.984, 16.31], [-3.758, -7.354, 18.458], [-6.159, -8.28, 18.458], [-4.413, -10.132, 18.458], [-8.56, -9.206, 18.458], [-6.814, -11.058, 18.458], [-5.068, -12.911, 18.458], [-9.215, -11.984, 18.458], [-7.469, -13.837, 18.458], [-5.723, -15.689, 18.458], [-9.87, -14.763, 18.458], [-8.124, -16.615, 18.458], [-6.377, -18.467, 18.458], [-10.524, -17.541, 18.458], [-8.778, -19.393, 18.458], [-7.905, -6.428, 18.458], [-3.431, -5.965, 20.562], [-5.832, -6.891, 20.562], [-4.086, -8.743, 20.562], [-8.233, -7.817, 20.562], [-6.487, -9.669, 20.562], [-4.74, -11.522, 20.562], [-8.888, -10.595, 20.562], [-7.141, -12.448, 20.562], [-5.395, -14.3, 20.562], [-9.542, -13.374, 20.562], [-7.796, -15.226, 20.562], [-6.05, -17.078, 20.562], [-10.197, -16.152, 20.562], [-8.451, -18.004, 20.562], [-10.852, -18.93, 20.562]]}, "structure_relaxed_by_DFT": {"cell_angstrom": [[-6.548, 0.0, 0.0], [-3.274, -13.891, 0.0], [0.0, 0.0, 26.062]], "elements": ["C", "C", "C", "C", "C", "C", "Hf", "Hf", "Hf", "Hf", "Hf", "Hf", "C", "C", "C", "C", "C", "C", "Hf", "Hf", "Hf", "Hf", "Hf", "Hf", "C", "C", "C", "C", "C", "C", "Hf", "Hf", "Hf", "Hf", "Hf", "Hf", "C", "C", "C", "C", "C", "C", "Hf", "Hf", "Hf", "Hf", "Hf", "Hf", "C", "C", "C", "C", "C", "C", "Hf", "Hf", "Hf", "Hf", "Hf", "Hf", "V", "V", "V", "V", "V", "V", "V", "V", "V", "V", "V", "V", "V", "V", "V", "V", "V", "V", "V", "V", "V", "V", "V", "V", "V", "V", "V", "V", "V", "V", "V", "V", "V", "V", "V", "V", "V", "V", "V", "V", "V", "V", "V", "V", "V", "V", "V", "V", "V", "V", "V", "V", "V", "V", "V", "V", "V", "V", "V", "V"], "positions_angstrom": [[-6.548, -6.946, 5.5], [-6.548, -2.316, 5.5], [-3.274, -6.946, 5.5], [-3.274, -2.316, 5.5], [-6.548, -11.576, 5.5], [-3.274, -11.576, 5.5], [-6.548, -9.26, 5.58], [-6.548, -4.629, 5.58], [-3.274, -9.26, 5.58], [-3.274, -4.629, 5.58], [-6.548, -13.89, 5.58], [-3.274, -13.89, 5.58], [-4.912, -9.26, 7.022], [-4.912, -4.63, 7.022], [-8.186, -9.26, 7.022], [-1.638, -4.63, 7.022], [-4.912, -13.89, 7.022], [-8.186, -13.89, 7.022], [-4.911, -6.945, 7.056], [-4.911, -2.314, 7.056], [-8.185, -6.945, 7.056], [-1.637, -2.314, 7.056], [-4.911, -11.575, 7.056], [-8.185, -11.575, 7.056], [-6.548, -6.945, 8.716], [-6.548, -2.315, 8.716], [-3.274, -6.945, 8.716], [-3.274, -2.315, 8.716], [-6.548, -11.576, 8.716], [-3.274, -11.576, 8.716], [-6.548, -9.26, 8.716], [-6.548, -4.63, 8.716], [-3.274, -9.26, 8.716], [-3.274, -4.63, 8.716], [-3.274, 0.0, 8.716], [0.0, 0.0, 8.716], [-4.88, -9.254, 10.361], [-4.902, -4.639, 10.341], [-8.154, -9.268, 10.346], [-1.637, -4.613, 10.331], [-4.957, -13.896, 10.345], [-8.222, -13.888, 10.35], [-4.85, -6.944, 10.366], [-4.876, -2.321, 10.297], [-1.657, -6.938, 10.271], [-1.711, -2.305, 10.332], [-4.922, -11.579, 10.348], [-8.168, -11.576, 10.305], [-6.335, -6.859, 12.461], [-6.671, -2.324, 12.567], [-3.098, -6.976, 12.001], [-3.366, -2.307, 12.0], [-6.537, -11.523, 12.06], [-3.485, -11.648, 12.217], [-6.515, -9.24, 11.834], [-6.549, -4.614, 11.795], [-3.204, -9.293, 11.84], [-3.262, -4.644, 11.868], [-6.644, -13.845, 11.874], [-3.341, -13.911, 11.821], [-3.928, -7.349, 13.857], [-6.168, -8.257, 14.248], [-4.478, -10.224, 14.102], [-8.581, -9.193, 14.397], [-6.8, -11.189, 13.963], [-4.908, -12.936, 14.041], [-9.122, -11.939, 13.931], [-7.324, -13.988, 14.52], [-5.37, -15.815, 13.572], [-9.704, -14.839, 14.269], [-8.046, -16.587, 13.536], [-6.252, -18.538, 14.509], [-10.425, -17.595, 14.197], [-8.813, -19.412, 14.135], [-8.138, -6.699, 13.425], [-3.501, -5.999, 16.253], [-5.81, -6.919, 16.255], [-4.127, -8.764, 16.238], [-8.241, -7.788, 16.208], [-6.488, -9.711, 16.273], [-4.715, -11.548, 16.199], [-8.899, -10.595, 16.253], [-7.091, -12.487, 16.273], [-5.29, -14.34, 16.204], [-9.516, -13.344, 16.273], [-7.824, -15.276, 16.299], [-5.985, -17.032, 16.162], [-10.183, -16.201, 16.255], [-8.426, -17.974, 16.182], [-10.828, -19.027, 16.226], [-3.754, -7.361, 18.364], [-6.156, -8.287, 18.364], [-4.409, -10.139, 18.364], [-8.556, -9.213, 18.364], [-6.81, -11.065, 18.364], [-5.064, -12.917, 18.364], [-9.211, -11.991, 18.364], [-7.465, -13.843, 18.364], [-5.719, -15.695, 18.364], [-9.866, -14.769, 18.364], [-8.12, -16.621, 18.364], [-6.374, -18.473, 18.364], [-10.521, -17.547, 18.364], [-8.775, -19.399, 18.364], [-7.902, -6.435, 18.364], [-3.427, -5.972, 20.468], [-5.828, -6.898, 20.468], [-4.082, -8.75, 20.468], [-8.229, -7.824, 20.468], [-6.483, -9.676, 20.468], [-4.737, -11.528, 20.468], [-8.884, -10.602, 20.468], [-7.138, -12.454, 20.468], [-5.392, -14.306, 20.468], [-9.539, -13.38, 20.468], [-7.793, -15.232, 20.468], [-6.046, -17.084, 20.468], [-10.194, -16.158, 20.468], [-8.447, -18.01, 20.468], [-10.848, -18.936, 20.468]]}, "notes_on_the_results": {"warnings": ["The ceramic's top, from which the height is taken, is at its highest C, and 0.62 Å above the bare face's. Of the atoms in its outer 1 Å, 4 of 6 C have risen by 0.12 to 0.63 Å. The rest have kept their heights within 0.1 Å.", "The film lies on a reconstruction that, when bare, is 0.23 J/m² above the other. The work to part assumes that the face has time to rebuild as it's bared, and would be 5.27 J/m² if it hadn't. A film that is laid cold may stay on the lower reconstruction, where it takes 4.60 J/m² to part.", "The lowest reconstruction that was found lies 0.03 J/m² below the bare slab to which the work to part is counted, but doesn't fit this cell. So the work may be up to that much too high. The searches were short, so there may be lower ones."], "why_null": "work_to_part_by_PET_MAD_J_per_m2 and given_back_as_sides_relax_J_per_m2 weren't calculated for the slabs that give the work to part."}, "run_times": ["search of a film's placings with PET-MAD (120 atoms): 58 s on 16 vCPUs (Intel Xeon).", "r²SCAN+rVV10 relaxation of a slab, 5 runs (60 to 120 atoms): 31 to 515 s each on 16 vCPUs (AMD EPYC, Intel Xeon).", "r²SCAN+rVV10 single point of a bare slab, 2 runs (60 atoms): 22 to 53 s each on 16 vCPUs (AMD EPYC).", "r²SCAN+rVV10 single point of a bare film in the DFT code, 2 runs (60 atoms): 25 to 33 s each on 16 vCPUs (AMD EPYC).", "r²SCAN+rVV10 single point of a joined cell, 2 runs (120 atoms): 72 to 142 s each on 16 vCPUs (AMD EPYC, Intel Xeon).", "search of a film's placings with PET-MAD (120 atoms): 92 s on 16 vCPUs (Intel Xeon).", "r²SCAN+rVV10 relaxation of a joined cell (120 atoms): 211 s on 16 vCPUs (AMD EPYC).", "r²SCAN+rVV10 relaxation of a bare slab, 2 runs (60 atoms): 73 to 761 s each on 16 vCPUs (AMD EPYC).", "r²SCAN+rVV10 relaxation of a bare film in the DFT code, 2 runs (60 atoms): 91 to 189 s each on 16 vCPUs (AMD EPYC)."]}